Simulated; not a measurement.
{"formula": "YbPS3", "space_group": "P2_1/c", "property": "Bader charges", "method": {"name": "r²SCAN, with Bader's analysis of the density", "program": "our DFT code", "known_error": "In our tests on over 100 crystals, our DFT code's and VASP's mean charges of an element differed by 0.01 e in the median, and by about 0.3 e at most, in perchlorates, where our DFT code's match a calculation with all the electrons."}, "notes": ["A Bader charge is not an oxidation state: in a salt it's usually smaller, and in an alloy it also counts how the atoms share the space.", "Our own script averages the atoms' charges, and gives any maximum of the density on a bond between two like atoms of a non-metal or metalloid to those atoms.", "The values leave out spin–orbit coupling.", "The remaining notes are on the crystal's structure and ground state.", "r²SCAN binds trivalent Yb too weakly, by about 0.6 eV for each Yb atom beyond its usual error, and divalent YbCl₂ by 0.4, in our tests against measurement.", "r²SCAN puts ytterbium's filled 4f states too high, so the real gap may be much wider than r²SCAN's.", "With spin–orbit coupling a gap in r²SCAN is usually too narrow, so it needn't be nearer the real one than the gap without."], "values": {"mean_charges_e": {"Yb": 1.59, "P": 1.25, "S": -0.95}, "mean_basin_volumes_Å3": {"Yb": 16.5, "P": 10.8, "S": 26.8}}, "structure": {"cell": {"a": 6.497, "b": 7.245, "c": 11.02, "beta": 123.9}, "sites": [["Yb", "4e", 0.2098, 0.1217, 0.2522], ["P", "4e", 0.1383, 0.6088, 0.066], ["S", "4e", 0.078, 0.1895, 0.932], ["S", "4e", 0.2762, 0.6918, 0.9487], ["S", "4e", 0.39, 0.0113, 0.76]], "relaxed_in": "r²SCAN", "starting_structure": "a calculated one from the Open Quantum Materials Database"}, "ground_state": {"method": "r²SCAN", "program": "our DFT code", "energy_above_hull_meV_per_atom": 0, "magnetic_order": "none"}, "run_times": {"this_property": ["Our DFT code, r²SCAN single point with Bader charges (20 atoms, 96 k-points): 22 s on 16 vCPUs (Intel Xeon)."]}}